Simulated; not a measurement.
{"formula": "Lu5In3", "space_group": "P6_3/mcm", "property": "relaxed structure and ground state", "method": {"name": "BEEF-vdW", "program": "VASP 6.6.1", "in_general": "The crystal is relaxed with density functional theory in VASP, a plane-wave PAW code, using BEEF-vdW, a nonlocal van der Waals functional that was trained on molecules, solids and surfaces, with spin. DFT starts from a learned potential's guess (PET-MAD or PET-OMat) where that lies near the starting structure, and from the starting structure too where the guess goes far. A few collinear magnetic orders are tried wherever a moment survives, and the relaxation keeps the starting symmetry unless such an order lowers it. All this is at 0 K, for perfectly ordered crystals, without zero-point energy, spin–orbit coupling or a Hubbard U. VASP gives the energies, forces and stresses, and our own optimiser moves the atoms and the cell, with the stress corrected for the finite cutoff."}, "structure": {"cell": {"a": 8.93, "c": 6.4}, "sites": [["Lu", "4d", "1/3", "2/3", 0], ["Lu", "6g", 0.2345, 0, 0.25], ["In", "6g", 0.5986, 0, 0.25]], "relaxed_in": "BEEF-vdW", "starting_structure": "a calculated one from the Materials Project", "before_relaxation": {"space_group": "P6_3/mcm", "cell": {"a": 8.863, "c": 6.501}, "sites": [["Lu", "4d", "1/3", "2/3", 0], ["Lu", "6g", 0.2491, 0, 0.25], ["In", "6g", 0.6073, 0, 0.25]]}}, "values": {"volume_Å3_per_atom": 27.63, "density_g_per_cm3": 9.16, "formation_energy_eV_per_atom": -0.293, "band_gap_eV": 0.0, "magnetic_order": "none"}, "notes_on_the_results": {"notes": ["Relaxed Lu₅In₃: space group P6_3/mcm, 16 atoms in the primitive cell, 27.63 Å³ per atom, 9.16 g/cm³", "Neighbours: Lu1 has 6 In at 3.16 Å and 8 Lu (2 at 3.20 and 6 at 3.85 Å). Lu2 has 5 In (2 at 3.12, 1 at 3.25 and 2 at 3.53 Å) and 10 Lu (2 at 3.63, 4 at 3.82 and 4 at 3.85 Å). In has 9 Lu at 3.12 to 3.53 Å and 2 In at 3.65 Å.", "Formation energy: −0.293 eV per atom, from hcp Lu (space group P6_3/mmc) and tetragonal In (space group I4/mmm).", "Magnetism: no moments. No lower state came from starting with parallel or opposed spins. The first, coarse run had moments, which died in the relaxation.", "Band gap (BEEF-vdW): none, so it is a metal. The density of states at the Fermi level, averaged over about 0.1 eV, is 1.15 per eV per atom."]}, "run_times": {"this_calculation": ["VASP, BEEF-vdW single point, 10 runs: from 1.9 min (16 atoms, 12 k-points, spin-polarised, light settings) to 51 min (32 atoms, 36 k-points, spin-polarised, light settings) on 32 vCPUs, summing to 95 min.", "The learned potential PET-OMat, finite-difference Hessian to precondition DFT's relaxation (16 atoms): 8 s on 4 vCPUs (AMD EPYC).", "VASP, BEEF-vdW relaxation (16 atoms, 80 k-points, spin-polarised, 4 steps): 15 min on 32 vCPUs (Intel Xeon).", "VASP, BEEF-vdW single point with band energies (16 atoms, 150 k-points, bands at 47 k-points): 10 min on 32 vCPUs (Intel Xeon).", "Together these used 64 vCPU-hours."]}}